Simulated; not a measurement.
{"formula": "Ag4SBr2", "space_group": "P2_1/m", "property": "refractive index and optical absorption", "method": {"name": "r²SCAN+rVV10 by independent particles, moved to HSE06's gap, without excitons, local fields, phonons or spin–orbit coupling", "program": "dft", "known_error": "In our tests on 54 crystals with direct gaps over 1.2 eV, it missed the refractive index measured below the gap by 3% on average, while Abbe numbers were about a quarter too high, and absorption near the edge was often only half the measured."}, "notes": ["Local fields would lower the index and the absorption most for light polarised perpendicular to its layers. In our tests on four layered semiconductors, that index less the one within the layers was 0.2 to 0.6 too high, so a large birefringence may be half the real one, and a small one many times too small or of the wrong sign.", "The onsets share the error of HSE06's gap. In our tests on 80 compounds of Cu or Ag, HSE06 missed the measured gap by 0.35 eV on average, and was usually too narrow.", "The remaining notes are on the crystal's structure and ground state.", "r²SCAN+rVV10 puts Cu's and Ag's filled d levels too high, so such a compound's gap is typically 0.6 to 1.1 eV too narrow, and can close."], "caution": "The crystal's structure or ground state is in some doubt; see the notes after the results.", "values": {"refractive_index_at_long_wavelengths": 2.44, "electronic_permittivity": 5.97, "refractive_index_at_589_nm": 2.75, "refractive_index_at_589_nm_by_polarisation": {"at 32° from c": 2.6, "along b": 2.76, "at 17° from a": 2.88}, "birefringence_at_long_wavelengths": 0.156, "birefringence_at_589_nm": 0.284, "abbe_number": null, "onset_of_direct_absorption_at_1_per_μm_eV": 2.14, "onset_above_band_gap_eV": 0.55, "onset_of_direct_absorption_at_10_per_μm_eV": 2.82, "direct_absorption_at_589_nm_per_μm": 0, "efficiency_of_an_ideal_solar_cell_0.5_μm_thick_by_direct_absorption_percent": 13.1}, "structure": {"cell": {"a": 5.768, "b": 6.327, "c": 9.367, "beta": 105.38}, "sites": [["Ag", "2e", -0.0698, 0.25, 0.1376], ["Ag", "2e", 0.4536, 0.25, 0.1941], ["Ag", "4f", 0.195, 0.4844, 0.3972], ["S", "2e", 0.8391, 0.25, 0.3772], ["Br", "2e", 0.1562, 0.25, 0.9356], ["Br", "2e", 0.5137, 0.25, 0.6802]], "relaxed_in": "r²SCAN+rVV10", "starting_structure": "a calculated one from the Alexandria database"}, "ground_state": {"method": "r²SCAN+rVV10", "program": "dft", "energy_above_hull_meV_per_atom": 61, "magnetic_order": "none"}, "notes_on_the_results": {"notes": ["Every transition is moved up by 0.65 eV, which makes the least direct gap 2.11 eV, as in HSE06. The band gap in HSE06 is 1.59 eV, and without phonons nothing is absorbed between the two.", "The transition across r²SCAN+rVV10's least direct gap, at Γ, is weak: its Kane energy 2|p|²/m is 0.57 eV, as a mean over polarisations. The first transition at that point whose mean Kane energy is 1 eV or more lies 1.27 eV higher.", "Some polarisation reaches 1 per μm at 2.11 eV, and at 2.37 eV all of them do, a spread of 0.26 eV. The first polarisation lies along b and the last nearly perpendicular to the ab plane, 90° apart.", "Up to 9 eV, the mean ε₂, smoothed by 0.1 eV, has a peak of 6.5 at 5.5 eV.", "The mean index rises by 0.1921 from 656 to 486 nm, for an Abbe number of 9.1, which doesn't count, since the crystal absorbs at or near those wavelengths.", "Sunlight (AM1.5G) offers 25.8 mA/cm² above the band gap of 1.59 eV, of which a film 500 nm thick on a mirror, with no reflection at its front, absorbs 11.3 by direct transitions. With only the radiative loss of a perfect absorber with that gap, a film's efficiency would be 13.1%. With so indirect a gap a real film also absorbs with a phonon's help, as silicon does, and could be far more efficient.", "The remaining notes are on the crystal's structure and ground state.", "The crystal's relaxation moved far from the starting structure."]}, "run_times": {"this_property": ["HSE06 single point with band energies (14 atoms, 60 k-points, bands at 6 k-points): 51 s on 16 vCPUs (Intel Xeon).", "r²SCAN+rVV10 single point with independent-particle optics (14 atoms, 96 k-points, 158 bands, k·p interpolation between the k-points): 53 s on 16 vCPUs (Intel Xeon).", "r²SCAN+rVV10 single point with independent-particle optics (14 atoms, 96 k-points, 1 k-point for the optics, 21 empty bands): 32 s on 16 vCPUs (Intel Xeon).", "Together these used 36 vCPU-minutes."]}}